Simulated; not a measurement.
{"formula": "Sr2Pd4Sn3", "space_group": "Cmce", "property": "band gap", "method": {"name": "HSE06, without phonons or spin–orbit coupling", "program": "dft", "known_error": "In our tests HSE06 closed several narrow gaps, of up to 0.3 eV, and an optical one of 0.75 eV. A zero can also be false where the real crystal has a lower symmetry."}, "structure": {"cell": {"a": 6.304, "b": 16.612, "c": 7.542}, "sites": [["Sr", "8f", 0, 0.1011, 0.4146], ["Pd", "8e", 0.25, 0.4277, 0.25], ["Pd", "8f", 0, 0.1711, 0.0118], ["Sn", "4a", 0, 0, 0], ["Sn", "8e", 0.25, 0.2628, 0.25]], "relaxed_in": "r²SCAN", "starting_structure": "a calculated one from the Alexandria database"}, "values": {"band_gap_eV": 0.0, "band_gap_with_spin_orbit_eV": null}, "ground_state": {"method": "r²SCAN", "program": "dft", "energy_above_hull_meV_per_atom": 31, "band_gap_eV": 0.0, "band_gap_with_spin_orbit_eV": 0.0, "magnetic_order": "none"}, "notes_on_the_results": {"notes": ["HSE06 with spin–orbit coupling wasn't run, since so plain a metal would have no gap with it either."]}, "run_times": {"this_property": ["HSE06 single point with band energies (18 atoms, 48 k-points, bands at 9 k-points): 58 s on 32 vCPUs (AMD EPYC)."]}}